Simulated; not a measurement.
{"formula": "Ag2GeS3", "space_group": "Cc", "property": "point defect", "of": {"defect": "S vacancy", "site": ["S", "4a", 0.1406, 0.0812, 0.3997]}, "method": {"name": "HSE06 supercell at one k-point, with the atoms held where r²SCAN left them after a search in PBEsol, and corrected for its size", "program": "VASP 6.6.1, with our DFT code for the band gap and the permittivities, and pydefect 0.10.1 for the correction", "known_error": "Seven anion vacancies' levels were 0.5 eV from measured ones on average."}, "notes": ["VASP then ran HSE06 on one of the defect's structures and on the perfect cell, with the atoms held. Those are the states that were stable in r²SCAN or might become so, and the hybrid hasn't tested any other charge. The valence-band top is the perfect cell's highest level, moved by r²SCAN's step from its k-point to the true top, and the gap of 1.5 eV is HSE06's by our DFT code.", "The remaining notes are on the crystal's structure and ground state.", "r²SCAN puts Cu's and Ag's filled d levels too high, so such a compound's gap is typically 0.6 to 1.1 eV too narrow, and can close."], "caution": "Some of these results are doubtful; see the notes after them.", "values": {"host_band_gap_eV": 1.54, "stable_charges": [0], "further_charges_may_be_stable": true, "transition_levels": []}, "structure": {"cell": {"a": 6.739, "b": 12.371, "c": 6.639, "beta": 105.44}, "sites": [["Ag", "4a", 0, 0.0971, 0], ["Ag", "4a", 0.0213, 0.2593, 0.5112], ["Ge", "4a", 0.4751, 0.0804, 0.4801], ["S", "4a", 0.1058, 0.4334, 0.3427], ["S", "4a", 0.1252, 0.2753, 0.9027], ["S", "4a", 0.1406, 0.0812, 0.3997]], "relaxed_in": "r²SCAN", "starting_structure": "a calculated one from the Open Quantum Materials Database"}, "ground_state": {"method": "r²SCAN", "program": "our DFT code", "energy_above_hull_meV_per_atom": 7, "magnetic_order": "none"}, "notes_on_the_results": {"notes": ["Charges from +2 to 0 were calculated, in a supercell of 48 atoms whose images lie 10.3 Å apart. There, at one mean-value k-point, away from Γ, VASP relaxed eight defect structures with PBEsol, and then, with r²SCAN, the best at each charge that the defect held. A relaxation stops, often at its first step in the second functional, once it is predicted to gain under 4 meV more in the first or 8 meV in the second, and that gain is counted. One that runs out of steps may have up to 50 meV left. The size correction (after Kumagai and Oba) uses a static permittivity taken as 9.9 to 11.6 by axis. In our DFT code's perturbation theory with r²SCAN a polar vibration is too near zero in frequency to fix the permittivity, and that vibration is taken as real and very soft. Of three sites it is on the one that is lowest at a charge of +2, by 0.10 and 0.71 eV in PBEsol. Its other charges were started only there, and on another site its levels may differ.", "The defect is neutral at every Fermi level, with no level found in the gap. No positive state was found to be stable in the gap. No negative state was found to be stable in the gap.", "Counting from the valence-band top, the study from r²SCAN's energies, in the same gap, has no level in the gap.", "At a charge of 0, its nearest Ge (at first 2.17 Å away) moves about 0.45 Å inwards, and its 3 nearest Ag (at first 2.52 to 2.58 Å away) move by 0.5 to 0.7 Å outwards.", "No run was made at a negative charge, since the search stops where PBEsol shows no level of the defect's own for more electrons, so such a state isn't ruled out.", "The remaining notes are on the crystal's structure and ground state.", "Started from a learned potential's guess instead, DFT relaxes the crystal into another form, with space group Cc and 21.77 Å³ per atom, which is 7 meV per atom lower.", "The crystal lies 7 meV per atom above another structure of this formula, one from our own calculations in space group Cc too but with its atoms arranged differently."]}, "run_times": {"this_property": ["Our DFT code, r²SCAN single point (12 atoms, 36 k-points): 12 s on 4 vCPUs (AMD EPYC).", "Our DFT code, HSE06 single point with band energies (12 atoms, 4×4×4 k-mesh, bands at 1 k-point): 2.1 min on 16 vCPUs (AMD EPYC).", "Our DFT code, r²SCAN single point with band energies (12 atoms, 80 k-points, bands at 4 k-points): 18 s on 4 vCPUs (AMD EPYC).", "Our DFT code, r²SCAN DFPT Γ-point phonons, permittivity and Born charges with their ground state (12 atoms, 96 k-points, 8×8×8 k-mesh for the density and further k-points of its own for the field's response): 4.8 min on 16 vCPUs (AMD EPYC).", "pydefect, finite-size charge corrections, 5 runs: 2 s each on 4 vCPUs, summing to 10 s.", "Its runs, timed or not, include those on the perfect crystal, and the semilocal search for the defect's structures."]}}